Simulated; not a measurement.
{"formula": "Bi2MnTe4", "space_group": "R-3m", "property": "the optical frequencies, with the atoms that move in each", "method": {"name": "lattice dynamics at Γ, starting from the crystal as relaxed in PBE+U (U = 3.9 eV on Mn)", "program": "our DFT code", "run_in": "PBE+U", "as_run": ["Our DFT code calculated the vibrations at Γ by perturbation theory in PBE+U, for the relaxed crystal, in its magnetic order."], "in_general": "The harmonic frequencies at the zone centre of the primitive cell are calculated in the ground state's own method and magnetic order, for a metal or an insulator. They leave out the longitudinal shift, anharmonicity and the rest of the zone, so they can't show that a crystal is stable. Against 15 or more crystals' measurements, r²SCAN's and HSE06's highest frequency was typically 2 or 3% off, more if soft. Our DFT code gives the force constants, or VASP the forces on displaced atoms, from which our own scripts take them. The scripts impose the crystal's symmetry and the acoustic sum rule, and find the modes."}, "notes": ["Our DFT code calculated the vibrations at Γ by perturbation theory in PBE+U, for the relaxed crystal, in its magnetic order."], "values": {"lowest_optical_vibration_at_Γ_in_cm⁻¹": 25, "highest_vibration_at_Γ_without_the_longitudinal_shift_in_cm⁻¹": 148}, "structure": {"cell": {"a": 4.386, "c": 42.96}, "sites": [["Bi", "6c", 0, 0, 0.4201], ["Mn", "3a", 0, 0, 0], ["Te", "6c", 0, 0, 0.1269], ["Te", "6c", 0, 0, 0.2963]], "relaxed_in": "PBE+U (U = 3.9 eV on Mn)", "starting_structure": "a measured one from the Crystallography Open Database"}, "notes_on_the_results": {"notes": ["Optical vibrations at Γ in cm⁻¹, each with the element that has the largest share of its kinetic energy: 25 (×2, 60% Bi), 39 (52% Bi), 52 (×2, 57% Te), 62 (×2, 78% Te), 82 (80% Te), 89 (×2, 55% Te), 103 (×2, 81% Te), 111 (100% Te), 121 (×2, 57% Mn), 131 (42% Te), 142 (52% Te), 148 (52% Mn). In a polar crystal these are the transverse frequencies.", "Each element's frequency in cm⁻¹, if one of its atoms moved in every primitive cell, all in step, with the other atoms held, as a root mean square over sites and directions: Bi 74, Mn 115 and Te 86. The root mean square of all the frequencies at Γ, with the three acoustic ones as zero, is 87 cm⁻¹."]}, "run_times": {"this_calculation": ["Our DFT code, PBE+U DFPT Γ-point phonons with their ground state (14 atoms, 49 k-points, spin-polarised): 18 min on 16 vCPUs (AMD EPYC).", "Our DFT code, PBE+U DFPT Γ-point phonons with their ground state (14 atoms, 256 k-points, spin-polarised): 1.9 h on 32 vCPUs (Intel Xeon).", "Together these used 65 vCPU-hours."]}}